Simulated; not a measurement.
{"reaction": "SeH(tBu) → SeH + tBu", "what": "Loss of tBu from (tert-butyl)hydridoselenium as a radical, in the gas", "ligands": {"tBu": "tert-butyl"}, "about": "Each species is calculated as one uncharged molecule in vacuum, in its lowest form found, whatever its form in a real solid, liquid or vapour. Molecules are chosen to fill series, and some have never been made.", "series": ["Loss of tBu from MH(tBu) as a radical, in the gas", "Loss of X from SeHX as a radical, in the gas", "Loss of tBu from Se(tBu)Z as a radical, in the gas"], "method": {"program": "Our DFT code, in Gaussian basis sets, with all electrons and scalar relativity (X2C).", "structures": "Shapes, conformers and spins were searched with the learned potential OrbMol-v2. The lowest few of each spin were then relaxed in PBE0-D3(BJ), which also gave the harmonic vibrations. That used x2c-TZVPPall on C and H, and the energies' basis on other atoms.", "energies": "Single points on those structures, each with a search for lower electronic states, in x2c-TZVPPall (quadruple zeta from K on) with added diffuse functions, and with no counterpoise correction. Open shells are unrestricted, and so is a singlet where that lowers it. Each species has the spin that is lowest in ωB97M-V, which is the main method. ωB97M(2) is a double hybrid.", "CCSD(T)": "On restricted Hartree–Fock orbitals, in x2c-TZVPPall, plus MP2's change on going to x2c-QZVPPall with added diffuse functions. Hf to Hg instead have cc-pwCVTZ-PP and cc-pwCVQZ-PP, with core potentials. The valence is correlated, with any shells just under it, and the rest is frozen. It isn't extrapolated to a complete basis.", "ωB97M-V in PySCF": "A repeat in a second code, PySCF, on the same structures, in def2-TZVPPD, which has core potentials beyond Kr and otherwise no relativity.", "thermal_terms": "An ideal gas at 1 bar, of rigid rotors with PBE0-D3(BJ)'s unscaled harmonic vibrations. The entropy of modes under about 100 cm⁻¹ is damped by Grimme's formula. Only one conformer counts, so entropies and free energies of floppy molecules are rough. All the methods share these terms, and the spin–orbit shift.", "charges_and_bond_orders": "Intrinsic charges and spin populations come from our DFT code's own form of intrinsic atomic orbitals, and bond orders are Wiberg–Mayer indices in similar orbitals.", "spin_orbit_coupling": "Only degenerate radicals' first-order lowering is counted, from their PBE0 orbitals, or for a free atom from our DFT code's built-in PBE atom."}, "check_against_measurements": "On 36 measured main-group bond enthalpies (nearly all to H, halogens or alkyls, and none of them to Ga or In), ωB97M-V is off by a mean of 10 kJ/mol (3.1%), and passes the marks that were set beforehand. Its changes between like molecules are 18% off, and 40 of the 40 clear ones have the right sign. The other methods' mean errors are PBE0-D3(BJ) 4.7% on 39, r²SCAN-D4 5.4% on 39, ωB97M(2) 3.3%, CCSD(T) 3.3% on 38. Cases that the two ωB97M functionals were probably fitted to don't count for those.", "check_of_the_search": "Of 139 random reactions that were searched again, with 2.5 times the effort and other random starts, 0 of 263 species and 2 of 32 saddles came out over 4 kJ/mol lower. The largest fall in a barrier was 41 kJ/mol (13%). The reaction enthalpies moved by a mean of 0.1 kJ/mol (0.04%). That leaves out 1 whose repeat hadn't ended.", "products_less_reactants": {"enthalpy_at_298_K_kJ_per_mol": {"ωB97M-V": 245.6, "PBE0-D3(BJ)": 239.6, "r²SCAN-D4": 227.2, "ωB97M(2)": 260.6, "CCSD(T)": 257.9, "ωB97M-V in PySCF": 249.2}, "agreement": "The 6 values agree on its sign. They span 33 kJ/mol, or 14% of ωB97M-V's.", "its_parts_kJ_per_mol": {"ωB97M-V electronic energy": 269.2, "spin–orbit shift": -10.6, "PBE0-D3(BJ) zero-point energy": -18.8, "heating to 298 K": 5.7}, "PBE0-D3(BJ)_entropy_at_298_K_J_per_mol_K": 168, "ωB97M-V_Gibbs_energy_at_1_bar_kJ_per_mol": {"298 K": 196, "500 K": 162, "700 K": 129}, "D3(BJ)_dispersion's_part_of_PBE0's_value_kJ_per_mol": 12.4}, "the_broken_bond_in_PBE0-D3(BJ)": {"ligand": "tBu", "distances_Å": {"Se–C": 1.985}, "bond_order": 0.94, "relaxed_force_constant_N_per_m": 210, "ligand's_intrinsic_charge_e": 0.01, "ligand's_Bader_charge_e": 0.0, "electronic_energy_to_part_the_unrelaxed_fragments_kJ_per_mol": 291, "their_relaxation_afterwards_kJ_per_mol": {"the rest": 0, "the ligand": -28}}, "ceilings_on_the_rate": {"method": "A rough ceiling, as no path was searched: the equilibrium constant, times the rate at which the two products would rejoin if every collision of hard spheres 5 Å across did so, and at most kT/h. A barrier to rejoining, a change of spin or the need to line up makes the real rate lower, perhaps by powers of ten. It's the forward rate alone, in the high-pressure limit, so a small molecule at a reactor's pressure can be far slower, and a surface far faster. The rates aren't checked against measurements, and an error of 10 kJ/mol changes one 8-fold at 300 °C. The methods share their entropies, whose error can be tenfold too, and isn't in the spread.", "200 °C": {"log10_of_the_rate_per_s": {"ωB97M-V": -8.6, "PBE0-D3(BJ)": -7.9, "r²SCAN-D4": -6.5, "ωB97M(2)": -10.2, "CCSD(T)": -9.9}, "spread_across_methods_in_powers_of_ten": 3.7, "in_ωB97M-V": {"set_by": "the products' parting", "ΔH_kJ_per_mol": 245, "log10_of_the_prefactor_of_exp(−ΔH/RT)_per_s": 18.5}}, "300 °C": {"log10_of_the_rate_per_s": {"ωB97M-V": -3.9, "PBE0-D3(BJ)": -3.4, "r²SCAN-D4": -2.2, "ωB97M(2)": -5.3, "CCSD(T)": -5.0}, "spread_across_methods_in_powers_of_ten": 3.0, "in_ωB97M-V": {"set_by": "the products' parting", "ΔH_kJ_per_mol": 245, "log10_of_the_prefactor_of_exp(−ΔH/RT)_per_s": 18.4}}, "400 °C": {"log10_of_the_rate_per_s": {"ωB97M-V": -0.6, "PBE0-D3(BJ)": -0.2, "r²SCAN-D4": 0.8, "ωB97M(2)": -1.8, "CCSD(T)": -1.6}, "spread_across_methods_in_powers_of_ten": 2.6, "in_ωB97M-V": {"set_by": "the products' parting", "ΔH_kJ_per_mol": 245, "log10_of_the_prefactor_of_exp(−ΔH/RT)_per_s": 18.3}}}, "species": [{"species": "SeH(tBu)", "name": "(tert-butyl)hydridoselenium", "formula": "C4H10Se", "spin": "singlet", "starts_relaxed": {"by the learned potential": 24, "by DFT, until clearly higher": 1}, "in_PBE0-D3(BJ)": {"bonds_to_the_centre": [{"ligand": "H", "count": 1, "distances_Å": {"Se–H": 1.467}, "bond_order": 0.98, "relaxed_force_constant_N_per_m": 344, "ligand's_intrinsic_charge_e": 0.06}, {"ligand": "tBu", "count": 1, "distances_Å": {"Se–C": 1.985}, "bond_order": 0.94, "relaxed_force_constant_N_per_m": 210, "ligand's_intrinsic_charge_e": 0.01}], "angles_degrees": {"C–Se–H": [95]}, "centre's_charge_e": {"intrinsic": -0.07, "Bader": 0.12}, "dipole_moment_D": 1.67, "highest_filled_level_eV": -6.39, "orbital_gap_eV": 6.03, "zero_point_energy_kJ_per_mol": 339.4, "entropy_at_298_K_J_per_mol_K": 350, "strongest_harmonic_infrared_bands_[cm⁻¹,km/mol]": [[1188, 55], [3032, 55], [3041, 32], [3113, 34], [3138, 34]], "atoms_Å": "Se 0.000 0.000 0.000; H -0.662 1.160 0.607; C -0.412 -1.001 -2.575; C -0.952 0.146 -1.736; C -0.632 1.483 -2.381; C -2.446 -0.007 -1.513; H -0.619 -1.967 -2.112; H -0.893 -0.989 -3.558; H 0.665 -0.912 -2.727; H -0.988 2.315 -1.772; H -1.125 1.547 -3.358; H 0.441 1.605 -2.530; H -2.839 0.795 -0.885; H -2.680 -0.958 -1.035; H -2.967 0.034 -2.475"}}, {"species": "SeH", "name": "selenium monohydride", "formula": "HSe", "spin": "doublet", "⟨S²⟩_in_ωB97M-V": 0.753, "starts_relaxed": {"by the learned potential": 8, "by DFT, until clearly higher": 1}, "in_PBE0-D3(BJ)": {"bonds_to_the_centre": [{"ligand": "H", "count": 1, "distances_Å": {"Se–H": 1.468}, "bond_order": 0.99, "relaxed_force_constant_N_per_m": 346, "ligand's_intrinsic_charge_e": 0.09}], "centre's_charge_e": {"intrinsic": -0.09, "Bader": 0.09}, "centre's_intrinsic_spin_population": 1.02, "dipole_moment_D": 0.48, "highest_filled_level_eV": -6.99, "orbital_gap_eV": 2.6, "zero_point_energy_kJ_per_mol": 14.5, "entropy_at_298_K_J_per_mol_K": 205, "strongest_harmonic_infrared_bands_[cm⁻¹,km/mol]": [[2429, 10]], "atoms_Å": "Se 0.000 0.000 0.000; H -0.220 0.365 1.405"}}, {"species": "tBu", "name": "tert-butyl radical", "formula": "C4H9", "smiles": "C[C](C)C", "spin": "doublet", "⟨S²⟩_in_ωB97M-V": 0.754}], "run_times": ["search over shapes, conformers and spins, with the learned potential OrbMol-v2, 3 runs (2 to 15 atoms): 9 to 46 s each on 4 vCPUs (AMD EPYC).", "PBE0-D3(BJ) relaxations and vibrations, in our DFT code, 3 runs (2 to 15 atoms): 8 to 99 s each on 4 vCPUs (AMD EPYC).", "single points in four functionals, with PBE0's charges and bond orders, in our DFT code, 3 runs (2 to 15 atoms): 10 to 126 s each on 4 vCPUs (AMD EPYC).", "CCSD(T) in a triple-zeta basis, and MP2 in a quadruple-zeta one, in our DFT code (15 atoms): 70 s on 16 vCPUs (AMD EPYC).", "CCSD(T) in a triple-zeta basis, and MP2 in a quadruple-zeta one, in our DFT code (2 atoms): 4 s on 4 vCPUs (AMD EPYC).", "CCSD(T) in a triple-zeta basis, and MP2 in a quadruple-zeta one, in our DFT code (13 atoms): 83 s on 8 vCPUs (AMD EPYC).", "PBE0-D3(BJ) single points of the two unrelaxed fragments, in our DFT code (2 atoms): 6 s on 4 vCPUs (AMD EPYC)."]}